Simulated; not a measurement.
{"formula": "KZnF3", "space_group": "Pm-3m", "property": "relaxed structure and formation energy", "method": {"name": "r²SCAN", "program": "dft", "known_error": "On oxides and halides in our tests, it missed measured formation enthalpies by 0.07 eV per atom and volumes by 1% on average. Its competing phases and elements may have used any of our builds. Put on one zero, their energies agreed within 0.13 meV per atom in nine of ten, but about one magnetic run in fifty ended in another state."}, "notes": ["A learned potential took the relaxation's first steps, and DFT finished it. No distortion of lower symmetry was looked for, except any that an order of spins or orbitals brings, so the crystal may be unstable against one.", "The hull is built from a list of measured and predicted phases of these elements, in the same method. Most of those were relaxed by a learned potential and then loosely by DFT, which in a few left the potential's cell as it was.", "The formation energy is relative to bcc K, hcp Zn and F₂ molecules.", "Our list of phases has no other structure of this formula, so none was compared.", "The gap of a halide in r²SCAN is typically 25 to 35% too narrow, by our tests."], "values": {"formation_energy_eV_per_atom": -2.836, "energy_above_hull_meV_per_atom": 0, "cohesive_energy_eV_per_atom": 3.83, "band_gap_eV": 4.64, "gap_is_direct": false, "least_direct_gap_eV": 6.61, "density_g_per_cm3": 4.05, "volume_Å3_per_atom": 13.25, "magnetic_order": "none", "dimensions_of_bonding": 3, "is_polar": false, "nearest_neighbours_Å": {"Zn–F": 2.02, "K–F": 2.86}, "neighbours": {"K": "12 F at 2.86 Å [KF₁₂ cuboctahedron]", "Zn": "6 F at 2.02 Å [ZnF₆ octahedron]", "F": "2 Zn at 2.02 Å (180° apart) and 4 K at 2.86 Å"}, "shortest_distances_of_other_pairs_Å": {"K–Zn": 3.5}, "lowest_mixture_of_other_formulas": [{"formula": "K4Zn3F10", "space_group": "I4/mmm", "share_of_atoms": 0.85, "formation_energy_eV_per_atom": -2.853, "structure_is_from": "Alexandria"}, {"formula": "ZnF2", "space_group": "P4_2/mnm", "share_of_atoms": 0.15, "formation_energy_eV_per_atom": -2.591, "structure_is_from": "the Materials Project"}], "energy_above_that_mixture_meV_per_atom": -22}, "measured": ["Measured at an unlisted temperature: a = 4.050 Å (Wyckoff, The Structure of Crystals, second edition, 1931; COD 5910077). Cells that old were often given in kX units, and so may be 0.2% too short. The relaxed volume is 0.3% smaller.", "The measured bulk modulus is 80 GPa, at room temperature, from the elastic constants, on a single crystal (assessed by Jones, thesis, 1976).", "The measured isotropic shear modulus is 39.2 GPa, at room temperature, from the elastic constants, on a single crystal (assessed by Jones, thesis, 1976).", "The measured melting point is 1143 K (quoted by Mousatov and Hartnoll, arXiv:1908.04792, 2019).", "The measured linear thermal expansion is 15 × 10⁻⁶/K, at room temperature, by x-ray diffraction (quoted by Rodriguez and Moreno, Journal of Physics C: Solid State Physics, 1986).", "The measured thermal conductivity of the lattice is 5.5 W/(m K), at room temperature, on a single crystal (quoted by Knoop, thesis, 2022).", "The measured highest infrared-active phonon that isn't an LO mode is 408 cm⁻¹, at room temperature, by infrared reflectivity, on a single crystal (Dubrovin et al., arXiv:2110.13026, 2021).", "The measured static permittivity is 8.6, at room temperature, by far-infrared reflectivity, on a single crystal (arXiv:2110.13026, 2021).", "The measured electronic permittivity is 2.17, at room temperature, by infrared reflectivity, on a single crystal (arXiv:2110.13026, 2021).", "The measured elastic constants are C₁₁ = 134.5 GPa, C₁₂ = 52.7 GPa and C₄₄ = 38.1 GPa, at room temperature (quoted by Vaitheeswaran et al., Journal of Physics: Condensed Matter, 2016).", "Measured: density 4.024 g/cm³ (cubic perovskite, 295 K, X-ray density).", "Measured: density 4.02 g/cm³ (perovskite).", "Measured: volume 13.29 Å³/atom (diffraction)."], "structure": {"cell": {"a": 4.046}, "sites": [["K", "1a", 0, 0, 0], ["Zn", "1b", 0.5, 0.5, 0.5], ["F", "3c", 0, 0.5, 0.5]], "relaxed_in": "r²SCAN", "before_relaxation": {"source": "a measured one from the Crystallography Open Database", "space_group": "Pm-3m", "cell": {"a": 4.05}, "sites": [["K", "1a", 0, 0, 0], ["Zn", "1b", 0.5, 0.5, 0.5], ["F", "3c", 0, 0.5, 0.5]]}}, "notes_on_the_results": {"notes": ["Through its 6 F, Zn shares corners with 6 Zn (Zn–F–Zn 180°). That count leaves out K.", "The relaxed crystal is itself among the listed phases, one from the Materials Project, and the Materials Project or the COD lists a sample in its space group.", "No moments survive from a start with parallel spins.", "The band gap is indirect, from R to Γ. The least direct gap lies at Γ."]}, "run_times": {"relaxation_and_ground_state": ["r²SCAN single point, 2 runs (5 atoms): 6 s (9×9×9 k-mesh) and 9 s (128 k-points, spin-polarised) on 4 vCPUs (Intel Xeon).", "r²SCAN relaxation (5 atoms, 128 k-points, 4 steps): 6 s on 4 vCPUs (Intel Xeon).", "r²SCAN single point with band energies, 2 runs (5 atoms, 128 k-points): 5 s (bands at 4 k-points) and 6 s (bands at 49 k-points) on 4 vCPUs (Intel Xeon).", "Together these used 2.1 vCPU-minutes."]}}